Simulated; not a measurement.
{"formula": "V6NiAs", "space_group": "Pm-3", "property": "plasma frequency and Fermi velocity", "method": {"name": "r²SCAN", "program": "The DFT code and BoltzTraP2 26.3.1", "known_error": "In our tests on 28 metals, its plasma frequencies missed the measured ones by 13% in the median and were mostly too high, most of all in the magnets Fe and FeSn, at 1.7 and 2.6 times the measured."}, "notes": ["BoltzTraP2 interpolated the bands from 121 irreducible k-points. The sums over the Fermi surface are at 300 K, without spin–orbit coupling. The plasma frequency is Drude's, unscreened. All electrons are taken to have one mean free path λ, which isn't calculated. Correlations that make electrons heavier are left out.", "These are the figures of the magnetic order that is given, and can change much with that order."], "caution": "The crystal's structure or ground state is in some doubt; see the notes after the results.", "values": {"plasma_frequency_eV": 3.1, "rms_fermi_velocity_1e5_m_per_s": 2.42, "resistivity_times_mean_free_path_1e-16_ohm_m2": 13.1, "spin_polarisation_of_current_percent": -20}, "structure": {"cell": {"a": 4.686}, "sites": [["V", "6f", 0.2463, 0, 0.5], ["Ni", "1a", 0, 0, 0], ["As", "1b", 0.5, 0.5, 0.5]], "relaxed_in": "r²SCAN", "starting_structure": "a calculated one from the Open Quantum Materials Database"}, "ground_state": {"method": "r²SCAN", "program": "dft", "energy_above_hull_meV_per_atom": 50, "magnetic_order": "ferromagnetic"}, "notes_on_the_results": {"notes": ["The mean plasma frequency is 1.96 eV for the majority spin and 2.40 eV for the minority spin, which add in squares. In these sums the two spins have 0.45 and 0.36 states per eV and atom, with root-mean-square velocities of 2.05 and 2.81 × 10⁵ m/s. With one relaxation time, the current's spin polarisation is 20%, in favour of the minority spin.", "The remaining notes are on the crystal's structure and ground state.", "DFT often gives a metal weak moments that the real one lacks, so this one's may not be real."]}, "run_times": {"this_property": ["r²SCAN single point with band energies (8 atoms, 864 k-points, bands at 48 k-points, spin-polarised): 17 s on 4 vCPUs (AMD EPYC).", "r²SCAN single point with band energies, 2 runs (8 atoms, 864 k-points, spin-polarised): 11 s (bands at 121 k-points) and 20 s (bands at 320 k-points) on 16 vCPUs (AMD EPYC).", "BoltzTraP2, band interpolation and Boltzmann transport, 2 runs (8 atoms, 14 bands): 6 s (48 irreducible k-points) and 6 s (121 irreducible k-points) on 4 vCPUs (Intel Xeon).", "Together these used 10 vCPU-minutes."]}}